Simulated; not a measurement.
{"material": "amorphous Ge₂₄As₁₀Sb₈Te₅₈", "nominal_atomic_percent": {"As": 10.0, "Ge": 24.0, "Sb": 8.0, "Te": 58.0}, "how_its_cells_were_made": "A learned potential (a NEP) cooled 6 melts of about 100 atoms (starting temperature 1200 K) at 0.7 K/ps, under 0.3 GPa, and another, PET-MAD, annealed them. VASP, in r²SCAN+rVV10 without spin, then relaxed each glass's atoms and volume at 0 K. The melts were cooled under a load, which was chosen to bring six trial glasses near their measured densities. So fast a quench leaves more disorder than a real glass has, and the composition may really crystallise or unmix.", "cells": 6, "density": {"method": "The volume that VASP's r²SCAN+rVV10 gave after the learned potential's quench.", "known_error": "It was about 4% under the measured density in 32 chalcogenide glasses and films.", "g_per_cm3": 5.47}, "thermal_conductivity": {"method": "Calculated by the harmonic theory of Allen and Feldman, in r²SCAN+rVV10 without spin, by our plane-wave PAW DFT code. That relaxed each cell's atoms again at its volume, to 0.003 eV/Å, and found its force constants by perturbation theory, at 300 eV and Γ. They were interpolated to 4×4×4 wavevectors, with the long-ranged forces of the Born charges. Those forces are left out in cells 1, 2, 3, 5 and 6, and the levels there are smeared by 0.05 eV. A mode's diffusivity sums its couplings to the others by the heat flux, and we gave that sum's delta function a Gaussian's standard deviation of 0.29 to 0.3 meV, which is four spacings of the lower half of the modes. The modes have Bose–Einstein statistics, and the structure is frozen at every temperature. Anharmonicity, the long free paths of sound waves, any electrons' heat and a film's interfaces are left out.", "known_error": "It usually reads low, and it failed its check on changes. For about 35 chalcogenide glasses and films at room temperature, it gave a median of about 0.75 of the measured value, and 0.6 to 1.15 for eight in ten. Most bulk selenides read about 0.7, as did Ge₂Sb₂Te₅, the best-measured film, while one laboratory's films and two Te-rich glasses mostly read high. It followed the changes among bulk Ge–Ga–Se glasses, but among like tellurides it did worse than assuming none. Other temperatures are unchecked, and many such glasses soften or crystallise below 600 K.", "numerical_tests": "In tests on about ten chalcogenide cells, another k-point moved the value at 300 K by up to 4%, and the recommended 500 eV by about 1% at most. Leaving out the Born charges' forces lowered it by 2 to 6%. VASP's force constants, with our own sum, gave 7% more in one cell. Twice the atoms moved GeSe₂'s by −1 ± 3%.", "at_300_k_w_per_m_k": 0.138, "its_standard_error_over_the_cells": 0.002, "by_cell_at_300_k_w_per_m_k": {"1": 0.139, "2": 0.132, "3": 0.143, "4": 0.143, "5": 0.142, "6": 0.13}, "thermal_diffusivity_at_300_k_mm2_per_s": 0.114, "by_temperature_w_per_m_k": {"100 K": 0.13, "150 K": 0.135, "200 K": 0.137, "250 K": 0.138, "300 K": 0.138, "400 K": 0.139, "500 K": 0.139, "600 K": 0.139}, "notes_on_the_results": {"cautions": ["Cell 2: Its response to a field was very uneven, or off by over 10% by the program's estimate, so it was run again without the field."]}}, "minimum_thermal_conductivity": {"method": "Cahill and Pohl's formula, for comparison, with the speeds of sound from Voigt's averages of VASP's r²SCAN+rVV10 elastic constants. For those a learned potential proposed how the ions follow a strain.", "known_error": "It reads high. For about 35 chalcogenides, the value at 300 K was a median 1.3 times the measured one, and 1.1 to 2.1 for eight in ten. Such cells' Young's moduli average about 14% under the measured ones, so the speeds are probably a little low.", "longitudinal_and_transverse_speeds_km_per_s": [2.34, 1.28], "at_300_k_w_per_m_k": 0.26, "at_high_temperature_w_per_m_k": 0.27}, "thermodynamics": {"method": "Our harmonic sums over the same r²SCAN+rVV10 modes of our DFT code, at constant volume.", "known_error": "They weren't checked against measurements. They leave out anharmonicity, expansion, the glass transition and the configurational entropy.", "heat_capacity_j_per_g_k": {"100 K": 0.181, "150 K": 0.204, "200 K": 0.215, "250 K": 0.22, "300 K": 0.223, "400 K": 0.226, "500 K": 0.227, "600 K": 0.228}, "vibrational_entropy_at_300_k_j_per_k_and_mole_of_atoms": 46.8, "zero_point_energy_mev_per_atom": 20.5}, "vibrations": {"method": "Our sums over the same harmonic r²SCAN+rVV10 modes and Allen–Feldman diffusivities of our DFT code, with the cells pooled. A participation ratio is 1 where all atoms share a mode's energy equally.", "known_error": "They weren't checked against measurements. In four cells of various glasses, VASP's wavenumbers agreed within about 5 cm⁻¹ (root mean square). So small a cell describes the lowest band poorly, and overstates a localised mode's participation ratio.", "columns": ["per cent of the modes", "their mean diffusivity in mm²/s", "per cent of the conductivity at 300 K", "their mean participation ratio at Γ", "per cent of the infrared intensity at Γ, by the Born charges of cell 4"], "by_wavenumber_per_cm": {"0 to 20": [2.8, 0.508, 12.7, 0.38, 0.5], "20 to 40": [11.3, 0.266, 27.3, 0.44, 3.2], "40 to 60": [15.1, 0.189, 25.8, 0.46, 7.5], "60 to 80": [15.4, 0.136, 18.9, 0.45, 11.1], "80 to 100": [9.8, 0.083, 7.2, 0.34, 6.5], "100 to 120": [5.5, 0.037, 1.8, 0.17, 16.1], "120 to 140": [6.8, 0.036, 2.1, 0.18, 11.3], "140 to 160": [6.6, 0.023, 1.3, 0.13, 8.4], "160 to 180": [6.7, 0.017, 1.0, 0.1, 8.7], "180 to 200": [6.0, 0.012, 0.6, 0.09, 8.9], "200 to 220": [6.6, 0.012, 0.7, 0.08, 9.5], "220 to 240": [5.0, 0.011, 0.5, 0.07, 6.5], "240 to 260": [2.1, 0.002, 0.0, 0.04, 1.8], "260 to 280": [0.4, 0.0, 0.0, 0.02, 0.0]}}, "run_times": ["r²SCAN+rVV10 relaxation, perturbation theory and Allen–Feldman sums in our DFT code, 5 runs (100 atoms): 2,306 to 3,022 s each on 16 vCPUs (AMD EPYC).", "r²SCAN+rVV10 relaxation, perturbation theory with a field and Allen–Feldman sums in our DFT code, 2 runs (100 atoms): 2,724 to 3,161 s each on 16 vCPUs (AMD EPYC)."]}